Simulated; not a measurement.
{"formula": "CuSbSe2", "space_group": "Pnma", "property": "point defect", "of": {"defect": "Cu on Sb's site"}, "method": {"name": "HSE06 supercell at one k-point, with the atoms held where r²SCAN+rVV10 left them after a search in PBEsol, and corrected for its size", "program": "VASP 6.6.1, with our DFT code for the band gap and the permittivities, and pydefect 0.10.1 for the correction", "known_error": "This sort of defect wasn't checked systematically, but donors' levels deeper than 0.1 eV were 0.3 eV from measured ones on average, and anion vacancies' 0.5 eV."}, "notes": ["Charges from 0 to −4 were calculated, in a supercell of 64 atoms whose images lie 10.2 Å apart. There, at one mean-value k-point, away from Γ, VASP relaxed 16 defect structures with PBEsol, and then, with r²SCAN+rVV10, the best at each charge that the defect held. A relaxation stops, often at its first step in the second functional, once it is predicted to gain under 4 meV more in the first or 8 meV in the second, and that gain is counted. One that runs out of steps may have up to 50 meV left. The size correction (after Kumagai and Oba) uses a static permittivity of 16 to 55 by axis.", "Where Cu has a partly filled d or f shell, its levels are less sure, since its structures and spins come from semilocal functionals, and a hybrid too can misplace such a shell.", "Only the nearest neighbours are listed, so longer bonds may be left out.", "The remaining notes are on the crystal's structure and ground state.", "r²SCAN+rVV10 puts Cu's and Ag's filled d levels too high, so such a compound's gap is typically 0.6 to 1.1 eV too narrow, and can close."], "caution": "Some of these results are doubtful; see the notes after them.", "structure": {"cell": {"a": 6.347, "b": 3.969, "c": 14.923}, "sites": [["Cu", "4c", 0.2462, 0.25, 0.1716], ["Sb", "4c", 0.2749, 0.25, 0.9404], ["Se", "4c", 0.1213, 0.25, 0.3236], ["Se", "4c", 0.3756, 0.25, 0.5972]], "relaxed_in": "r²SCAN+rVV10", "starting_structure": "a calculated one from the Materials Project"}, "values": {"host_band_gap_eV": 1.21, "stable_charges": null, "transition_levels": [{"charges": "0/-1", "above_valence_band_eV": null, "below_conduction_band_eV": null}, {"charges": "-1/-2", "above_valence_band_eV": null, "below_conduction_band_eV": null}, {"charges": "-2/-4", "above_valence_band_eV": null, "below_conduction_band_eV": null}]}, "ground_state": {"method": "r²SCAN+rVV10", "program": "our DFT code", "energy_above_hull_meV_per_atom": 0, "magnetic_order": "none"}, "notes_on_the_results": {"notes": ["VASP then ran HSE06 on four of the defect's structures and on the perfect cell, with the atoms held. Those are the states that were stable in r²SCAN or might become so, with any other spin that lay lowest in PBEsol but that neither of the two could hold, and the hybrid hasn't tested any other charge. The valence-band top is the perfect cell's highest level, moved by r²SCAN's step from its k-point to the true top, and the gap of 1.2 eV is HSE06's by our DFT code. These values leave out spin–orbit coupling, which narrows the ground state's gap by 0.04 eV.", "A carrier is widely spread in the hybrid. In so small a cell its exchange with itself and the size correction then make its level too deep, so that isn't settled. In our tests such acceptors came out 0.15 to 0.35 eV deeper than measured.", "As the Fermi level rises through the gap, the defect's charge seems to go from 0 to −1, then −2, then −4. (0/−1) isn't settled: at a charge of 0, a further hole may well be held like the one before it, but this method can't show by how much. (−1/−2) isn't settled, and came out 0.27 eV above the valence-band top and 0.94 eV below the conduction-band bottom. (−2/−4) isn't settled: at a charge of −3, no state was found that holds its hole, but with a calculated band mass of 1.2 free-electron masses that would be bound too tightly for a hydrogen-like model. Whatever that state's energy, the charges −2 and −4 cross 0.78 eV above the valence-band top and 0.43 eV below the conduction-band bottom. The charge of −2 may not be stable at all, since the state at a charge of −3 may lie lower. It isn't known whether the defect can turn positive.", "Counting from the valence-band top, the study from r²SCAN+rVV10's energies, in the same gap, has (0/−1) not settled; (−1/−2) at 0.17 eV; (−2/−4) unsettled at 0.81 eV.", "At a charge of −2, it has 3 Se at 2.30 to 2.34 Å, where Sb had 3 Se at 2.60 to 2.72 Å, and lies 1.1 Å off the site. At a charge of −1, with one unpaired electron, it has 3 Se at 2.31 to 2.34 Å, where Sb had 3 Se at 2.60 to 2.72 Å, and lies 1.1 Å off the site. At a charge of −4, it has 3 Se at 2.33 Å, where Sb had 3 Se at 2.60 to 2.72 Å, and lies 1.1 Å off the site.", "In HSE06 some of the charge is in a band at a charge of 0, so that state is left out.", "At a charge of −1 a carrier has a wide orbital, which in so small a cell gains up to 0.09 eV too much by exchange with itself, so it may be bound that much less.", "These further numbers aren't settled. A state at a charge of 0 isn't counted, since some of the charge is in a band. If it is counted, then by HSE06's own states, at 0, −1, −2 and −4, (0/−1) lies 0.11 eV above the valence-band top. The energy of so spread a hole depends on the cell. At its one k-point, the perfect crystal's highest filled level lies 0.10 eV below the valence-band top, and the hole gains up to 0.09 eV by exchange with itself."]}, "run_times": {"this_property": ["Our DFT code, r²SCAN single point, 2 runs (16 atoms): 11 s (24 k-points) and 31 s (112 k-points) on 4 vCPUs (AMD EPYC).", "Our DFT code, r²SCAN single point with band energies, 3 runs (16 atoms, 72 k-points): from 9 s (bands at 32 k-points) to 17 s (bands at 95 k-points) on 16 vCPUs (AMD EPYC), summing to 36 s.", "Our DFT code, r²SCAN single point with band energies, 2 runs (16 atoms): 22 s (72 k-points, bands at 6 k-points) and 24 s (64 k-points, bands at 4 k-points) on 4 vCPUs (AMD EPYC).", "Our DFT code, HSE06 single point with band energies (16 atoms, 64 k-points, bands at 3 k-points): 3.3 min on 32 vCPUs (AMD EPYC).", "Our DFT code, HSE06 single point (16 atoms, 64 k-points): 2.2 min on 32 vCPUs (AMD EPYC).", "Our DFT code, r²SCAN DFPT Γ-point phonons, permittivity and Born charges with their ground state (16 atoms, 72 k-points, 200-point k-mesh for the density and further k-points of its own for the field's response): 6.0 min on 16 vCPUs (AMD EPYC).", "pydefect, finite-size charge corrections, 19 runs: 2 to 3 s each on 4 vCPUs (AMD EPYC), summing to 55 s.", "Its runs, timed or not, include those on the perfect crystal, and the semilocal search for the defect's structures."]}}